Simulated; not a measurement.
{"formula": "K2TiF6", "space_group": "P-3m1", "property": "Seebeck coefficient against doping and temperature", "of": {"carriers": "electrons"}, "method": {"name": "Boltzmann equation at a constant relaxation time, on HSE06's bands with spin–orbit coupling, as our own script fitted them to its levels and r²SCAN's", "program": "The DFT code and BoltzTraP2 26.3.1", "known_error": "In our only tests with gaps over 1 eV in r²SCAN, on three oxides and TiCoSb, whose gaps reach 2.2 eV, it fell short of all 14 measured coefficients, typically by a third."}, "notes": ["BoltzTraP2 interpolated the bands from 63 k-points that symmetry leaves distinct, and misses further points near the edges by about 2 meV.", "Each mass is that of one parabolic band with as many electrons and the same conductivity or Seebeck coefficient.", "The values without an axis are for grains of all orientations side by side.", "While one sign of carrier conducts, the coefficient depends on how the relaxation time changes with energy, and not on its length. The second set of values has scattering in proportion to the density of states, which in doped crystals missed measurements by more, nearly always falling short, and sometimes had the wrong sign.", "Doping only moves the Fermi level in the static crystal's bands, which is crude at 10²¹ per cm³. Phonon drag and polarons are left out, and whether the crystal can be so doped or so heated isn't calculated.", "The remaining notes are on the crystal's structure and ground state.", "The gap of a halide in r²SCAN is typically 25 to 35% too narrow, by our tests."], "caution": "Some of these results are doubtful; see the notes after them.", "values": {"net_doping_per_cm3": [1e+18, 1e+19, 1e+20, 1e+21], "seebeck_coefficient_microvolt_per_K": {"300 K": [-885, -687, -489, -291], "600 K": [-915, -717, -518, -319], "900 K": [-922, -723, -525, -325]}, "seebeck_coefficient_with_scattering_by_density_of_states_microvolt_per_K": {"300 K": [-816, -618, -420, -229], "600 K": [-894, -695, -497, -299], "900 K": [-913, -714, -516, -316]}, "seebeck_coefficient_by_axis_microvolt_per_K": {"a": {"300 K": [-893, -695, -497, -298], "600 K": [-918, -720, -521, -322], "900 K": [-923, -725, -526, -326]}, "c": {"300 K": [-841, -642, -444, -246], "600 K": [-892, -694, -496, -296], "900 K": [-910, -711, -513, -313]}}, "conductivity_over_relaxation_time_1e18_per_ohm_m_s": {"300 K": [0.00084, 0.0084, 0.084, 0.81], "600 K": [0.0005, 0.005, 0.049, 0.48], "900 K": [0.00035, 0.0035, 0.035, 0.34]}, "conductivity_over_relaxation_time_by_axis_1e18_per_ohm_m_s": {"a": {"300 K": [0.0011, 0.011, 0.11, 1.0], "600 K": [0.00066, 0.0066, 0.066, 0.64], "900 K": [0.00047, 0.0047, 0.046, 0.46]}, "c": {"300 K": [0.00039, 0.0039, 0.038, 0.35], "600 K": [0.00017, 0.0017, 0.017, 0.16], "900 K": [0.00011, 0.0011, 0.011, 0.11]}}, "fermi_level_above_the_conduction_band_bottom_eV": {"300 K": [-0.21, -0.15, -0.09, -0.03], "600 K": [-0.48, -0.36, -0.24, -0.12], "900 K": [-0.75, -0.57, -0.39, -0.21]}, "conductivity_mass_in_electron_masses": {"300 K": [33, 33, 33, 35], "600 K": [57, 57, 57, 58], "900 K": [81, 81, 81, 83]}, "seebeck_mass_in_electron_masses": {"300 K": [21, 21, 21, 20], "600 K": [13, 13, 13, 13], "900 K": [9.2, 9.2, 9.2, 8.9]}, "highest_power_factor_over_relaxation_time_1e10_W_per_m_K2_s": {"300 K": 6.9, "600 K": 4.9, "900 K": 3.6}, "doping_at_that_power_factor_per_cm3": {"300 K": 1e+21, "600 K": 1e+21, "900 K": 1e+21}, "seebeck_coefficient_at_that_power_factor_microvolt_per_K": {"300 K": -291, "600 K": -319, "900 K": -325}, "gap_of_these_bands_eV": 7.14}, "structure": {"cell": {"a": 5.7, "c": 4.603}, "sites": [["K", "2d", "1/3", "2/3", 0.2998], ["Ti", "1a", 0, 0, 0], ["F", "6i", 0.1576, 0.8424, 0.7735]], "relaxed_in": "r²SCAN", "starting_structure": "a measured one from the Crystallography Open Database"}, "ground_state": {"method": "r²SCAN", "program": "dft", "energy_above_hull_meV_per_atom": 0, "magnetic_order": "none"}, "notes_on_the_results": {"notes": ["The electrons are so heavy that they may hop rather than move in bands, which the calculation assumes.", "The bands are r²SCAN's, corrected by a fit to HSE06's own levels at 50 k-points. Near the edges the fit misses a point that is left out of it by about 2 meV, on average.", "The bands have a gap of 7.14 eV, against a gap of 5.47 eV in r²SCAN with spin–orbit coupling.", "Within 0.3 eV of their bottom, the conduction bands have minima at Γ (one valley), at Γ (one valley, 0.04 eV higher) and at Γ (one valley, 0.07 eV higher).", "The highest power factor is sought among the dopings of 10¹⁷ to 10²¹ per cm³ that give the coefficient the carriers' own sign, and leave the Fermi level within 0.5 eV of the gap. At 300, 600 and 900 K it is still rising at one of those limits."]}, "run_times": {"this_property": ["r²SCAN+SOC single point with band energies, 2 runs (9 atoms, 80 k-points): 10 s (bands at 48 k-points) and 13 s (bands at 51 k-points) on 16 vCPUs (AMD EPYC).", "r²SCAN+SOC single point with band energies, 2 runs (9 atoms, 80 k-points): 10 s (bands at 4 k-points) and 13 s (bands at 12 k-points) on 4 vCPUs (AMD EPYC).", "Gaussian-process model of a hybrid's correction to the bands, 3 runs: 1 to 2 s each on 4 vCPUs (AMD EPYC), summing to 5 s.", "HSE06+SOC single point with band energies, 2 runs (9 atoms, 48 k-points, light settings): 70 s (bands at 21 k-points) and 70 s (bands at 17 k-points) on 16 vCPUs (AMD EPYC).", "BoltzTraP2, band interpolation and Boltzmann transport (9 atoms, 12 bands, 63 irreducible k-points): 5 s on 4 vCPUs (AMD EPYC).", "BoltzTraP2, band interpolation and search for valleys (9 atoms, 12 bands, 63 irreducible k-points): 2 s on 4 vCPUs (AMD EPYC).", "Together these used 46 vCPU-minutes."]}}